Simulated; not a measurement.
{"what": "the O 1s and Si 2p XPS lines at a defect", "defect": "a dangling bond on O, backed by one Si", "place": "5.5 Å into the amorphous SiO₂ from interface 1, strained Si₀.₅Ge₀.₅(001) under SiO₂", "stack": "SiO₂ on strained Si₀.₅Ge₀.₅(001)", "series": ["XPS lines: the dangling bond left at site 115 in a stack of SiO₂ on Si(001) (model 3), and in stacks of the same bonding, by the channel's share of Ge", "XPS lines: the dangling bonds of one stack, in a stack of SiO₂ on strained Si₀.₅Ge₀.₅(001)"], "model": "The clean cell has 208 atoms and is 10.9 × 10.9 Å in the plane. It repeats 18 Å of Si₀.₅Ge₀.₅ and 12 Å of amorphous SiO₂, with no vacuum. In the plane the Si₀.₅Ge₀.₅ has r²SCAN's lattice constant of Si (a = 5.444 Å). The alloy is ordered, but its atoms that bond to the film's anions are all Si, and so are those that bear H. Its band edges are those of a 16-atom cell, which in r²SCAN lay within 0.06 eV (about 10% of the gap) of the mean of six random 64-atom ones. The film is one small, fully bonded network of about 2.2 g/cm³, which stands in for the glass. The channel's atoms with one, two and three bonds to O number 2, 5 and 2 at interface 1, and 2, 5 and 0 at interface 2. The cell has the bonds of a model of SiO₂ on Si(001). That is one of 48 networks that were annealed by switching bonds under a model of springs, with six H atoms on chosen sorts of site. The learned potential PET-MAD relaxed the lowest, and r²SCAN chose among eight for a low energy, a clean gap, a small field in the channel and a usual density. The cell was aged until 47 anneals and pushes with PET-MAD proposed nothing that r²SCAN put 0.01 eV lower. r²SCAN then relaxed its atoms and its period. A real interface has many local structures, and this is only one. The disorder of so small a cell leaves a built-in field of about 0.5 V/nm in the film, in HSE06, which shifts its levels with depth.", "method": "XPS binding energies by ΔSCF in VASP 6.6.1, with plane waves to 420 eV and PAW potentials, in the screened hybrid HSE06, the meta-GGA r²SCAN and the GGA PBEsol, each self-consistent. A binding energy is the total energy with one core electron taken from one atom, less the ground state's, with the atoms held. The valence electrons relax about the hole. The hole is spherical and has no spin, and the other core electrons are frozen, so there are no multiplets, spin–orbit splittings, satellites or widths. The structures were relaxed beforehand in our DFT code's HSE06. The runs have the one k-point (¼, ¼, ¼). The electron leaves the cell, and the hole's periodic images are removed by this study's own solution of Komsa and Pasquarello's model, with the layers' calculated optical permittivities. That leaves a lone hole at its nearest interface, with the thick layer on each side going on for ever, and with any layer of under 8.5 Å between them as it is. No layer has free carriers. The defect has the lowest form that a search found near its site, from starts that were built by rule or proposed by learned potentials. It's named as it was built, and its bonds show what it became. Only a few of the added and near atoms have a hole. Most near ones were picked for a bond to an added atom or for the largest change of their potential in our DFT code, so they aren't typical. Each charge has the spin that a search for lower electronic states found in our DFT code, and keeps it with the hole. Of the charges that stayed at the defect, those given are up to three that HSE06 has lowest as the Fermi level crosses the gap of Si₀.₅Ge₀.₅, with the one at its top, and the neutral one of a bare O vacancy. None under −4 was tried, and those over +4 only for some impurities and added protons. The defect's own images are removed by that model too, with static permittivities, and its cell is lined up with the clean stack at the far atoms. The PAW files are Ge_d_GW, H, O and Si_GW. VASP's warning from BRMIX comes once, as a charged cell's run starts from neutral atoms' densities, and is harmless there. Where mixing didn't settle, a run went on by direct minimisation, and any error from FEXCP is that first try's.", "known_errors": "Against measurements, this study's HSE06 values (r²SCAN's at metals) were off on average by 0.32 eV (28.4%) in 55 shifts of atoms at interfaces or defects (with the right sign in 50 of the 51 of 0.3 eV or more), 0.33 eV (12.1%) in 16 shifts between layers (with the right sign in 16 of the 16 of 0.3 eV or more) and 0.42 eV (42% of a typical shift of 1 eV) in 38 lines counted from another element's or from a metal's Fermi level. Our marks are 25% with nine right signs in ten for each of the first two groups, and 0.5 eV for the third. By those, the first misses. Without GeO₂'s values, whose miss led us to change Ge's PAW file, the first group was 0.29 eV (26.6%) off, and the first misses. 49 more measured values have no calculated one. A measured peak's assignment to a bonding is itself often inferred, and some were measured on another shell, as Ga's and Ge's 3d. Of the shifts in the first two groups, O's 12 were 0.50 eV (32.1%) off; Si's 36 were 0.20 eV (10.8%) off. As a test of the frozen core, HSE06's shifts between gas molecules were set against all-electron ΔSCF in PySCF: O 1s was, on average over 15 shifts, 0.02 eV (1%) off; Si 2p was, on average over 5 shifts, 0.26 eV (12%) too large. In r²SCAN, a cell of twice the area moved six shifts in three clean stacks by up to 0.04 eV (4% of a shift of 1 eV), and a 4 × 4 mesh of k-points by up to 0.01. A shift between two layers includes this model's interface dipole. Its error can only be judged from the band offsets, which have the functional's own error too. In our DFT code's HSE06 its barrier for electrons from Si₀.₅Ge₀.₅ into amorphous SiO₂, as a mean over its interfaces, is 0.70 eV (23%) under one laboratory's measurement. Over this study's defects the size checks average 0.02, 0.03 and 0.07 eV at charges 0, ±1 and ±2 (about 9, 3 and 6% of the initial-state changes), though far-reaching forms have none. At ±3 and ±4, where few have one, the correction for the defect's images averages 0.4 eV (25%). No higher charge has one, so those are the least sure. ", "conventions": "A shift is positive where the binding energy is higher, and counts from a layer's mean line in the clean stack: O 1s from that of the amorphous SiO₂ and Si 2p from that of the Si₀.₅Ge₀.₅. A mean line is that of the layer's regular inner atoms, with their mean initial state and the mean screening of up to three of them. A shift's initial-state part is that of the core's Kohn–Sham level in the ground state, and its final-state part is the rest, which comes from how the hole is screened. Each binding energy is calculated as a difference from the same line in a gas, and put on an absolute scale by the measured O 1s at 539.9 eV in H₂O (as given in Huang, J. Chem. Theory Comput., 20, 7990, 2024) and Si 2p at 107.3 eV in SiH₄ (as given in Ozaki, arXiv:1607.05544, 2016). A shift uses no measured value. The valence edge of Si₀.₅Ge₀.₅ is its bulk's, at the layer's middle in the clean stack, in each functional's own bands, and a crystal's includes spin–orbit coupling. Its distance from this cell's last filled level is our DFT code's, with r²SCAN's for PBEsol. A measurement from the Fermi level is higher by that level's height over the edge. An IAO charge is an atom's charge in our DFT code's intrinsic atomic orbitals, in HSE06, without the hole. Atoms keep their numbers in the clean stack. A depth counts from the plane that divides two layers, which an interface's own atoms can lie on either side of. Both interfaces are strained Si₀.₅Ge₀.₅(001) under SiO₂. Added atoms follow the last. A change is an atom's binding energy with the defect, less its own in the clean stack. Places in Å count from the defect's centre, with z across the layers. A size check is what a cell of twice the area, relaxed again, would add to a line's initial-state part, going by the potential at that atom in our DFT code's HSE06. The values don't include it.", "mean_lines_of_the_clean_stack": [{"line": "Si 2p", "layer": "Si₀.₅Ge₀.₅", "inner_atoms": 36, "of_which_a_hole_counts_in_the_mean": 1, "shift_eV": "the zero", "Si 2p binding energy from the valence edge of Si₀.₅Ge₀.₅, eV": {"HSE06": 99.67, "r²SCAN": 99.78, "PBEsol": 100.07}, "standard_deviation_of_their_initial_state_shifts_in_PBEsol_eV": 0.07, "slope_of_the_layer's_initial_state_shifts_along_z_in_PBEsol_eV_per_nm": -0.03, "part of the line that is screening by the other layers, in the continuum model, eV": 0.02}, {"line": "Si 2p", "layer": "amorphous SiO₂", "inner_atoms": 17, "of_which_a_hole_counts_in_the_mean": 3, "shift_eV": {"HSE06": 4.2, "r²SCAN": 4.3, "PBEsol": 3.9}, "Si 2p binding energy from the valence edge of Si₀.₅Ge₀.₅, eV": {"HSE06": 103.86, "r²SCAN": 104.08, "PBEsol": 103.98}, "standard_deviation_of_their_initial_state_shifts_in_PBEsol_eV": 0.23, "slope_of_the_layer's_initial_state_shifts_along_z_in_PBEsol_eV_per_nm": 0.69, "part of the line that is screening by the other layers, in the continuum model, eV": -0.24}, {"line": "O 1s", "layer": "amorphous SiO₂", "inner_atoms": 28, "of_which_a_hole_counts_in_the_mean": 3, "shift_eV": "the zero", "O 1s binding energy from the valence edge of Si₀.₅Ge₀.₅, eV": {"HSE06": 532.85, "r²SCAN": 533.13, "PBEsol": 533.27}, "standard_deviation_of_their_initial_state_shifts_in_PBEsol_eV": 0.15, "slope_of_the_layer's_initial_state_shifts_along_z_in_PBEsol_eV_per_nm": 0.69, "part of the line that is screening by the other layers, in the continuum model, eV": -0.24}], "the_same_atoms_in_the_clean_stack": [{"atom": "O114", "place": "5.3 Å into the amorphous SiO₂ from interface 1", "bonds_angstrom": {"H115": 0.96, "Si124": 1.611}, "bond_angles_degrees": [121], "iao_charge": -0.86, "O 1s shift, eV": {"HSE06": -0.17, "r²SCAN": -0.18, "PBEsol": -0.24}, "parts_of_PBEsol's_shift_eV": {"initial_state": -0.59, "final_state": 0.35}}, {"atom": "Si124", "place": "3.8 Å into the amorphous SiO₂ from interface 1", "bonds_angstrom": {"O177": 1.608, "O114": 1.611, "O157": 1.619, "O166": 1.637}, "iao_charge": 1.84, "Si 2p shift, eV": {"HSE06": 3.78, "r²SCAN": 3.87, "PBEsol": 3.5}, "parts_of_PBEsol's_shift_eV": {"initial_state": 1.02, "final_state": 2.48}}], "with_the_defect": [{"charge": "−1", "net_spin_moment_mu_B": 0, "Fermi levels at which our DFT code's HSE06 has it lowest of the charges that stayed at the defect, in eV over the valence edge of Si₀.₅Ge₀.₅ where that layer comes nearest, in a gap of 0.74 eV": [0.0, 0.74], "place": "5.5 Å into the amorphous SiO₂ from interface 1", "atoms_with_a_hole": [{"atom": "O114", "which": "0.0 Å from the defect's centre", "place": "5.5 Å into the amorphous SiO₂ from interface 1", "bonds_angstrom": {"Si124": 1.532}, "iao_charge": -1.06, "O 1s shift, eV": {"HSE06": -5.42, "r²SCAN": -5.36, "PBEsol": -5.19}, "parts_of_PBEsol's_shift_eV": {"initial_state": -4.64, "final_state": -0.55}, "change_eV": {"HSE06": -5.25, "r²SCAN": -5.19, "PBEsol": -4.95}, "parts_of_PBEsol's_change_eV": {"initial_state": -4.05, "final_state": -0.9}, "size_check_eV": -0.02}, {"atom": "Si124", "which": "1.5 Å from the defect's centre", "place": "4.0 Å into the amorphous SiO₂ from interface 1", "bonds_angstrom": {"O114": 1.532, "O177": 1.661, "O157": 1.674, "O166": 1.689}, "iao_charge": 1.72, "Si 2p shift, eV": {"HSE06": 1.06, "r²SCAN": 1.18, "PBEsol": 0.91}, "parts_of_PBEsol's_shift_eV": {"initial_state": -1.48, "final_state": 2.39}, "change_eV": {"HSE06": -2.72, "r²SCAN": -2.69, "PBEsol": -2.59}, "parts_of_PBEsol's_change_eV": {"initial_state": -2.5, "final_state": -0.09}, "size_check_eV": -0.01}], "near_atoms_angstrom": {"O114": [0.0, 0.0, 0.0], "Si124": [0.13, 0.44, -1.46], "O177": [-0.95, -0.23, -2.53], "O157": [1.6, 0.13, -2.2], "O166": [-0.05, 2.09, -1.78], "O148": [1.1, 1.62, 2.27], "O168": [1.89, 2.46, -0.09], "O162": [-0.84, -0.16, 2.98], "Si126": [0.68, 3.18, -0.87], "Si142": [0.43, 0.73, 3.4], "Si119": [2.29, 2.31, 1.44], "Si127": [3.03, -0.5, -1.96], "O158": [3.61, -0.36, -0.45], "Si138": [-1.59, -1.58, -3.04], "O147": [-0.28, 3.85, 0.25], "O192": [-0.93, -2.96, -2.47], "O150": [-3.18, -1.38, 2.3]}, "PBEsol's initial-state changes of the near atoms' lines, with no hole, eV": {"O114 1s": -4.05, "Si124 2p": -2.5, "O177 1s": -1.35, "O157 1s": -1.44, "O166 1s": -1.5, "O148 1s": -1.24, "O168 1s": -1.04, "O162 1s": -0.85, "Si126 2p": -1.03, "Si142 2p": -0.82, "Si119 2p": -0.97, "Si127 2p": -0.9, "O158 1s": -0.76, "Si138 2p": -0.83, "O147 1s": -0.77, "O192 1s": -0.66, "O150 1s": -0.57}}], "agreement_of_the_functionals_on_the_changes": {"margin": 0.1, "all methods": {"on_each_atom's_sign": {"agree": 2, "disagree": 0}, "on_each_pair's_order": {"agree": 1, "disagree": 0}}, "r²SCAN against HSE06": {"on_each_atom's_sign": {"agree": 2, "disagree": 0}, "on_each_pair's_order": {"agree": 1, "disagree": 0}, "mean_difference": 0.045, "mean_absolute_difference_as_percent_of_the_mean_size": 1.1, "mean_absolute_difference_in_changes_between_atoms_as_percent_of_their_mean_size": 1.2}, "PBEsol against HSE06": {"on_each_atom's_sign": {"agree": 2, "disagree": 0}, "on_each_pair's_order": {"agree": 1, "disagree": 0}, "mean_difference": 0.215, "mean_absolute_difference_as_percent_of_the_mean_size": 5.4, "mean_absolute_difference_in_changes_between_atoms_as_percent_of_their_mean_size": 6.7}}, "median minutes for one hole on 32 CPUs, with each functional starting from the last one's orbitals": {"PBEsol": 3.6, "r²SCAN": 4.6, "HSE06": 26.0}, "run_times": ["single points of the ground state in VASP, in PBEsol, then r²SCAN, then HSE06, 2 runs (207 to 208 atoms): 1,834 to 4,827 s each on 32 vCPUs (AMD EPYC).", "single points with a core hole in VASP, in PBEsol, then r²SCAN, then HSE06, 11 runs (207 to 208 atoms): 1,587 to 2,928 s each on 32 vCPUs (AMD EPYC, Intel Xeon)."]}